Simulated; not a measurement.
{"formula": "CdSiO3", "space_group": "P2_1/c", "property": "relaxed structure and ground state", "method": {"name": "LDA", "program": "dft", "in_general": "The crystal is relaxed with density functional theory in a plane-wave PAW code, using LDA, the local density approximation, with spin. DFT starts from a learned potential's guess (PET-MAD or PET-OMat) where that lies near the starting structure, and from the starting structure too where the guess goes far. A few collinear magnetic orders are tried wherever a moment survives, and the relaxation keeps the starting symmetry unless such an order lowers it. All this is at 0 K, for perfectly ordered crystals, without zero-point energy, spin–orbit coupling, a Hubbard U or long-range dispersion forces.", "caveats": ["Its PAW files were made for PBE, and in tests two programs' LDA formation energies typically differed by 0.01 eV per atom, and by 0.02 in oxides."]}, "values": {"volume_Å3_per_atom": 12.25, "density_g_per_cm3": 5.11, "formation_energy_eV_per_atom": -2.411, "band_gap_eV": 2.75, "least_direct_gap_eV": 2.77, "magnetic_order": "none"}, "structure": {"cell": {"a": 6.887, "b": 7.209, "c": 14.854, "beta": 94.79}, "sites": [["Cd", "4e", 0.0096, 0.1245, 0.2488], ["Cd", "4e", 0.2501, 0.6286, 0.6004], ["Cd", "4e", 0.2526, 0.1204, 0.6018], ["Si", "4e", 0.2397, 0.1604, 0.9106], ["Si", "4e", 0.2404, 0.5891, 0.9105], ["Si", "4e", 0.4566, 0.6243, 0.2994], ["O", "4e", 0.0419, 0.1228, 0.8458], ["O", "4e", 0.0413, 0.629, 0.8476], ["O", "4e", 0.2269, 0.119, 0.0154], ["O", "4e", 0.2306, 0.6293, 0.0161], ["O", "4e", 0.3021, 0.1249, 0.4014], ["O", "4e", 0.304, 0.6247, 0.2112], ["O", "4e", 0.312, 0.1259, 0.2064], ["O", "4e", 0.4185, 0.6965, 0.8655], ["O", "4e", 0.4187, 0.0548, 0.865]], "relaxed_in": "LDA", "starting_structure": "a measured one from the Crystallography Open Database", "before_relaxation": {"space_group": "P2_1/c", "cell": {"a": 6.946, "b": 7.256, "c": 15.07, "beta": 94.79}, "sites": [["Cd", "4e", 0.0123, 0.1239, 0.2485], ["Cd", "4e", 0.2496, 0.6279, 0.5987], ["Cd", "4e", 0.2537, 0.1199, 0.6015], ["Si", "4e", 0.2385, 0.1612, 0.9101], ["Si", "4e", 0.2394, 0.5902, 0.9106], ["Si", "4e", 0.4539, 0.6233, 0.3014], ["O", "4e", 0.0431, 0.1232, 0.8463], ["O", "4e", 0.0428, 0.6305, 0.8491], ["O", "4e", 0.2259, 0.1201, 0.0132], ["O", "4e", 0.2314, 0.6289, 0.0148], ["O", "4e", 0.2977, 0.1239, 0.4004], ["O", "4e", 0.3046, 0.6241, 0.2141], ["O", "4e", 0.3173, 0.1255, 0.2045], ["O", "4e", 0.4158, 0.6982, 0.8667], ["O", "4e", 0.4167, 0.0551, 0.8659]]}}, "measured": ["Measured at an unlisted temperature: a = 6.946 Å, b = 7.256 Å, c = 15.070 Å and β = 94.79° (Weil, Acta Crystallographica E, 2005; COD 2206022). The relaxed volume is 2.9% smaller. In the measured cell, the relaxed fractional coordinates put every atom within 0.05 Å of its measured place."], "notes_on_the_results": {"notes": ["Relaxed CdSiO₃: space group P2_1/c, 60 atoms in the primitive cell, 12.25 Å³ per atom, 5.11 g/cm³", "Neighbours: Cd1, Cd2 and Cd3 have 6 O at 2.15 to 2.43 Å [CdO₆ octahedron, uneven bonds, angles 65 to 110°; more O from 2.90 Å]. Si1, Si2 and Si3 have 4 O at 1.59 to 1.66 Å [SiO₄ tetrahedron, angles 101 to 123°]. O1, O2, O6 and O7 have 1 Si at 1.60 to 1.62 Å and 3 Cd at 2.22 to 2.43 Å. O3 and O4 have 1 Si at 1.59 to 1.60 Å and 2 Cd at 2.15 to 2.27 Å. O5 has 2 Si at 1.61 Å (147° apart). O8 and O9 have 2 Si at 1.64 to 1.66 Å (140° apart) and 1 Cd at 2.34 to 2.36 Å. The shortest Cd–Si distance is 3.01 Å, Si–Si 3.09 Å and Cd–Cd 3.40 Å.", "Formation energy: −2.411 eV per atom, from hcp Cd (space group P6_3/mmc), Si (space group Fd-3m) and O₂ molecules.", "Magnetism: no moments survive from a start with parallel spins.", "Band gap (LDA): 2.75 eV, indirect, from a point near k = (0.47, 0, 0.29) to Γ. The least direct gap is 2.77 eV, at Γ. Here k is in the reciprocal axes of the conventional cell."]}, "run_times": {"this_calculation": ["The learned potential PET-MAD, first guess at the structure, which DFT may not use (60 atoms): 13 s on 4 vCPUs (Intel Xeon).", "LDA single point, 2 runs (60 atoms): 20 s (60 k-points) and 28 s (18 k-points, spin-polarised) on 16 vCPUs.", "LDA relaxation (60 atoms, 18 k-points, 7 steps): 18 s on 16 vCPUs (AMD EPYC).", "LDA single point with band energies, 2 runs (60 atoms, 18 k-points): 14 s (bands at 17 k-points) and 35 s (bands at 60 k-points) on 16 vCPUs (AMD EPYC).", "Together these used 32 vCPU-minutes."]}}